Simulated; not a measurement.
{"formula": "Sr2ZnGeN", "space_group": "P2_1/m", "property": "magnetic ground state among collinear orders", "method": {"name": "r²SCAN", "program": "dft", "known_error": "On metals with no moment on V to Ni or in an f shell in our tests, it told rightly whether a magnet has a net moment or is an antiferromagnet in 4 of 7, gave moments to 7 of 18 that have no magnetic order, and made weak magnets' moments several times too large. Its competing phases and elements may have used any of our builds. Put on one zero, their energies agreed within 0.13 meV per atom in nine of ten, but about one magnetic run in fifty ended in another state."}, "notes": ["The moments are spins alone, and a site's is that within a sphere whose radius is about 0.4 of its atom's shortest bond."], "caution": "Some of these results are doubtful; see the notes after them.", "values": {"magnetic_order": "ferromagnetic", "kind_of_order_is_decided_in_this_method": false, "net_moment_μB_per_formula_unit": 0.23, "magnetisation_T": 0.023, "site_moments_μB": {"Ge": 0.06}, "spin_polarisation_at_fermi_level_percent": -55, "list_of_orders": [{"order": "parallel spins", "energy_meV_per_magnetic_atom": -4.5}, {"order": "no moments", "energy_meV_per_magnetic_atom": 0}]}, "structure": {"cell": {"a": 7.159, "b": 3.818, "c": 9, "beta": 108.99}, "sites": [["Sr", "2e", 0.1841, 0.25, 0.3726], ["Sr", "2e", 0.1972, 0.25, 0.9689], ["Zn", "2e", 0.5437, 0.25, 0.7543], ["Ge", "2e", 0.6918, 0.25, 0.3018], ["N", "2e", 0.8249, 0.25, 0.8303]], "relaxed_in": "r²SCAN", "starting_structure": "a calculated one from the Alexandria database"}, "ground_state": {"method": "r²SCAN", "program": "dft", "energy_above_hull_meV_per_atom": 53}, "notes_on_the_results": {"notes": ["By their coarse meshes of k-points, the list's energies can be several meV off.", "The polarisation is averaged over about 0.1 eV, and is negative since it favours the minority spin.", "The magnetic order is undecided, since a rougher run with opposed spins, which are slight within the atomic spheres, ended near or below parallel spins and wasn't followed up. The values are for the lowest of the other states. DFT often gives a metal weak moments that the real one lacks, so this one's may not be real.", "No state is clearly lower than this one, of those found from seven collinear starts. The list's distances and energies, per Ge, are from rougher runs with fewer k-points, on the structure relaxed from parallel spins. With the two compared states relaxed and with the full k-points, the best other state lies 5.6 meV per Ge higher. Most of the moment lies outside the spheres of the atoms that count as magnetic, so these energies aren't couplings between those atoms' spins. One rougher run, whose opposed spins are slight within the atomic spheres, ended 2.3 meV per Ge above parallel spins, and isn't counted among the other states. So parallel spins may lead by less or not at all."]}}